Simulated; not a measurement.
{"formula": "Fr2Se2O5", "space_group": "Cm", "property": "refractive index and optical absorption", "method": {"name": "r²SCAN+rVV10 by independent particles, moved to HSE06's gap, without excitons, local fields, phonons or spin–orbit coupling", "program": "dft", "known_error": "In our tests on 54 crystals with direct gaps over 1.2 eV, it missed the refractive index measured below the gap by 3% on average, while Abbe numbers were about a quarter too high, and absorption near the edge was often only half the measured."}, "notes": ["Local fields, which are strong in a molecule or a molecular ion, would lower the index most along its bonds, and can halve the birefringence.", "Coordinates of k are in the reciprocal axes of the conventional cell.", "The remaining notes are on the crystal's structure and ground state.", "Nearly all the compounds of Fr from which the hull is built are copies of like elements' compounds, so a missing competing phase is likelier than usual.", "The gap in r²SCAN+rVV10 is typically 20 to 30% too narrow, by our tests."], "caution": "The crystal's structure or ground state is in some doubt; see the notes after the results.", "values": {"refractive_index_at_long_wavelengths": 1.78, "electronic_permittivity": 3.17, "refractive_index_at_589_nm": 1.81, "refractive_index_at_589_nm_by_polarisation": {"nearly perpendicular to the ab plane": 1.73, "at 5° from a": 1.83, "along b": 1.87}, "birefringence_at_long_wavelengths": 0.13, "birefringence_at_589_nm": 0.139, "abbe_number": 36, "onset_of_direct_absorption_at_1_per_μm_eV": 5.08, "onset_above_band_gap_eV": 0.17, "onset_of_direct_absorption_at_10_per_μm_eV": 5.18, "direct_absorption_at_589_nm_per_μm": 0, "efficiency_of_an_ideal_solar_cell_0.5_μm_thick_by_direct_absorption_percent": 0.0}, "structure": {"cell": {"a": 7.996, "b": 12.087, "c": 4.11, "beta": 93.71}, "sites": [["Fr", "4b", 0, 0.2343, 0], ["Se", "2a", 0.2638, 0, 0.3593], ["Se", "2a", 0.6609, 0, 0.5612], ["O", "2a", 0.4806, 0, 0.2425], ["O", "4b", 0.2604, 0.3892, 0.4335], ["O", "4b", 0.262, 0.1119, 0.5952]], "relaxed_in": "r²SCAN+rVV10", "starting_structure": "a guess, made by putting other elements into another crystal's structure, with its cell estimated from like compounds, by learned potentials and a fit to DFT's volumes"}, "ground_state": {"method": "r²SCAN+rVV10", "program": "dft", "energy_above_hull_meV_per_atom": 0, "magnetic_order": "none"}, "notes_on_the_results": {"notes": ["Every transition is moved up by 1.00 eV, which makes the least direct gap 5.08 eV, as in HSE06. The band gap in HSE06 is 4.91 eV, and without phonons nothing is absorbed between the two.", "The transition across r²SCAN+rVV10's least direct gap, at a point near k = (0.57, 0.01, −0.49), is weak: its Kane energy 2|p|²/m is 0.45 eV, as a mean over polarisations. The first transition at that point whose mean Kane energy is 1 eV or more lies 1.89 eV higher.", "Some polarisation reaches 1 per μm at 5.08 eV, and at 5.82 eV all of them do, a spread of 0.74 eV. The first polarisation lies nearly perpendicular to the bc plane and the last along a, 11° apart.", "Up to 12 eV, the mean ε₂, smoothed by 0.1 eV, has 5 peaks, of which the lowest in energy and the most prominent are 2.6 at 5.4 eV, 1.2 at 6.0 eV, 2.8 at 7.1 eV and 2.7 at 7.7 eV.", "The onsets share the error of HSE06's gap. In our tests on crystals other than halides to which it gave 4 to 6 eV, HSE06 missed 14 measured band gaps by 0.4 eV on average, nearly always too narrow, and 28 edges of absorption by as much, either way.", "The remaining notes are on the crystal's structure and ground state.", "The crystal's relaxation began in space group P1 with 9 atoms in the primitive cell, and ended within 0.03 Å of the higher symmetry of space group Cm.", "Started from a learned potential's guess instead, DFT relaxes the crystal into another form, with space group P1 and 21.98 Å³ per atom, which is 9 meV per atom lower, and which the energy above the hull doesn't count."]}, "run_times": {"this_property": ["HSE06 single point with band energies (9 atoms, 40 k-points, bands at 6 k-points): 40 s on 16 vCPUs (Intel Xeon).", "r²SCAN+rVV10 single point with independent-particle optics, 2 runs (9 atoms, 96 k-points): 93 s (1 k-point for the optics, 20 empty bands) and 11 min (38 empty bands, k·p interpolation between the k-points) on 4 vCPUs (Intel Xeon).", "Together these used 60 vCPU-minutes."]}}